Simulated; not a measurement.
{"formula": "RbF", "space_group": "Fm-3m", "property": "the optical frequencies, with the atoms that move in each", "method": {"name": "lattice dynamics at Γ, starting from the crystal as relaxed in r²SCAN+D3", "program": "our DFT code", "run_in": "r²SCAN+D3", "as_run": ["Our DFT code calculated the vibrations at Γ by perturbation theory in r²SCAN+D3, for the relaxed crystal."], "in_general": "The harmonic frequencies at the zone centre of the primitive cell are calculated in the ground state's own method and magnetic order, for a metal or an insulator. They leave out the longitudinal shift, anharmonicity and the rest of the zone, so they can't show that a crystal is stable. Against 15 or more crystals' measurements, r²SCAN's and HSE06's highest frequency was typically 2 or 3% off, more if soft. Our DFT code gives the force constants, or VASP the forces on displaced atoms, from which our own scripts take them. The scripts impose the crystal's symmetry and the acoustic sum rule, and find the modes."}, "notes": ["Our DFT code calculated the vibrations at Γ by perturbation theory in r²SCAN+D3, for the relaxed crystal."], "structure": {"cell": {"a": 5.603}, "sites": [["Rb", "4a", 0, 0, 0], ["F", "4b", 0.5, 0.5, 0.5]], "relaxed_in": "r²SCAN+D3", "starting_structure": "a measured one from the Crystallography Open Database"}, "values": {"lowest_optical_vibration_at_Γ_in_cm⁻¹": 165, "highest_vibration_at_Γ_without_the_longitudinal_shift_in_cm⁻¹": 165}, "notes_on_the_results": {"notes": ["Optical vibrations at Γ in cm⁻¹: 165 (×3). Its kinetic energy is 82% F and 18% Rb. In a polar crystal these are the transverse frequencies.", "Each element's frequency in cm⁻¹, if one of its atoms moved in every primitive cell, all in step, with the other atoms held, as a root mean square over sites and directions: Rb 70 and F 149. That leaves out the forces between an atom and its own copies, the nearest 4.0 Å away, so an atom that moved alone could be far faster. The root mean square of all the frequencies at Γ, with the three acoustic ones as zero, is 116 cm⁻¹."]}, "run_times": {"this_calculation": ["Our DFT code, r²SCAN+D3 DFPT Γ-point phonons with their ground state (2 atoms, 6×6×6 k-mesh): 3 s on 4 vCPUs (Intel Xeon)."]}}